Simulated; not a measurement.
{"formula": "CsBePaS4", "space_group": "P2_1/m", "property": "relaxed structure and formation energy", "method": {"name": "r²SCAN+rVV10", "program": "dft", "known_error": "On compounds of Pa to Cm in our tests, with or without rVV10, it missed over 50 measured formation enthalpies by 0.07 to 0.08 eV per atom and 147 volumes by 2.2% on average. Its competing phases and elements may have used any of our builds. Put on one zero, their energies agreed within 0.13 meV per atom in nine of ten, but about one magnetic run in fifty ended in another state."}, "notes": ["A learned potential took the relaxation's first steps, and DFT finished it. No distortion of lower symmetry was looked for, except any that an order of spins or orbitals brings, so the crystal may be unstable against one.", "The values with spin–orbit coupling rest on a further run, with no atom moved. All the others leave it out. With Pa to Cm we haven't tested the coupling's effect on the formation energy against measurement, and it can differ much between functionals and between programs.", "The hull is built from a list of measured and predicted phases of these elements, in the same method. Most of those were relaxed by a learned potential and then loosely by DFT, which in a few left the potential's cell as it was.", "In our tests the cohesive energies of Th to Cm missed by up to 1 eV per atom.", "A label such as S1 counts that element's sites, in the structure's order.", "The formation energy is relative to bcc Cs, hcp Be, tetragonal Pa and orthorhombic S₈.", "Our list of phases has no other structure of this formula, so none was compared.", "Few compounds of Pa have been made, so a missing competing phase is likelier than usual.", "Protactinium has no stable isotope, so this crystal is radioactive.", "The gap in r²SCAN+rVV10 is typically 20 to 30% too narrow, by our tests.", "With spin–orbit coupling a gap in r²SCAN+rVV10 is usually too narrow, so it needn't be nearer the real one than the gap without."], "values": {"formation_energy_eV_per_atom": -1.634, "energy_above_hull_meV_per_atom": 39, "cohesive_energy_eV_per_atom": 5.04, "band_gap_eV": 1.32, "gap_is_direct": true, "least_direct_gap_eV": 1.32, "density_g_per_cm3": 4.85, "volume_Å3_per_atom": 24.52, "magnetic_order": "none", "formation_energy_with_spin_orbit_eV_per_atom": -1.643, "band_gap_with_spin_orbit_eV": 1.13, "least_direct_gap_with_spin_orbit_eV": 1.13, "dimensions_of_bonding": 3, "is_polar": false, "nearest_neighbours_Å": {"Be–S": 2.08, "Pa–S": 2.6, "Cs–S": 3.36}, "neighbours": {"Cs": "9 S at 3.36 to 3.86 Å and 1 Be at 3.80 Å [2 more S at 4.51 Å]", "Be": "4 S (1 at 2.08, 1 at 2.09 and 2 at 2.11 Å) [BeS₄ tetrahedron, angles 101 to 114°]", "Pa": "8 S (6 at 2.60 to 2.76 and 2 at 3.42 Å) and 2 Be at 3.14 and 3.23 Å [1 more S at 3.87 Å]", "S1": "1 Be at 2.09 Å, 3 Pa (1 at 2.61 and 2 at 3.42 Å) and 1 Cs at 3.36 Å", "S2": "1 Be at 2.08 Å, 1 Pa at 2.60 Å and 4 Cs (2 at 3.47, 1 at 3.63 and 1 at 3.86 Å)", "S3": "1 Be at 2.11 Å, 2 Pa at 2.70 and 2.76 Å and 2 Cs at 3.58 and 3.73 Å"}, "lowest_mixture_of_other_formulas": [{"formula": "CsPaS3", "space_group": "Pm-3m", "share_of_atoms": 0.714, "formation_energy_eV_per_atom": -1.846, "structure_is_from": "Alexandria"}, {"formula": "BeS", "space_group": "F-43m", "share_of_atoms": 0.286, "formation_energy_eV_per_atom": -1.237, "structure_is_from": "the Materials Project"}], "energy_above_that_mixture_meV_per_atom": 39}, "structure": {"cell": {"a": 6.101, "b": 6.432, "c": 9.192, "beta": 107.87}, "sites": [["Cs", "2e", 0.2034, 0.25, 0.4467], ["Be", "2e", 0.1305, 0.25, 0.8423], ["Pa", "2e", 0.6865, 0.25, 0.9474], ["S", "2e", 0.1333, 0.25, 0.0697], ["S", "2e", 0.7954, 0.25, 0.6955], ["S", "4f", 0.3296, 0.5037, 0.8096]], "relaxed_in": "r²SCAN+rVV10", "before_relaxation": {"source": "a calculated one from the Alexandria database", "space_group": "P2_1/m", "cell": {"a": 6.164, "b": 6.497, "c": 9.422, "beta": 108.33}, "sites": [["Cs", "2e", 0.2052, 0.25, 0.445], ["Be", "2e", 0.1298, 0.25, 0.8488], ["Pa", "2e", 0.6859, 0.25, 0.9485], ["S", "2e", 0.1306, 0.25, 0.0704], ["S", "2e", 0.7957, 0.25, 0.7028], ["S", "4f", 0.3274, 0.5016, 0.8152]]}}, "notes_on_the_results": {"notes": ["Through its 4 S, Be shares edges with 4 Pa. Through its 8 S, Pa shares edges with 4 Be and 4 Pa, and corners with 2 Pa. That count leaves out Cs.", "No moments survive from a start with parallel spins.", "The band gap is direct, at Γ. The conduction bands are as low at the zone-boundary point k = (0.5, 0, −0.5), to within 0.01 eV. Here k is in the reciprocal axes of the conventional cell."]}, "run_times": {"relaxation_and_ground_state": ["The learned potential PET-MAD, first guess at the structure, which DFT may not use (14 atoms): 11 s on 4 vCPUs (Intel Xeon).", "r²SCAN+rVV10 single point, 2 runs (14 atoms, 24 k-points): 11 s and 21 s (spin-polarised) on 4 vCPUs (Intel Xeon).", "r²SCAN+rVV10 single point (14 atoms, 120 k-points): 10 s on 16 vCPUs (Intel Xeon).", "r²SCAN+rVV10 relaxation (14 atoms, 24 k-points, 7 steps): 12 s on 16 vCPUs (Intel Xeon).", "r²SCAN+rVV10 single point with band energies, 2 runs (14 atoms, 30 k-points): 9 s (bands at 35 k-points) and 13 s (bands at 91 k-points) on 16 vCPUs (Intel Xeon).", "r²SCAN+rVV10+SOC single point with band energies, 2 runs (14 atoms, 24 k-points): 11 s (with a search for the band edges over many further k-points) and 14 s (bands at 14 k-points) on 16 vCPUs (Intel Xeon).", "Together these used 21 vCPU-minutes."]}}